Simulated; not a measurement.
{"formula": "Sc2AuSi2", "space_group": "P4/mbm", "property": "Bader charges", "method": {"name": "r²SCAN, with Bader's analysis of the density", "program": "our DFT code", "known_error": "In our tests on over 100 crystals, our DFT code's and VASP's mean charges of an element differed by 0.01 e in the median, and by about 0.3 e at most, in perchlorates, where our DFT code's match a calculation with all the electrons."}, "notes": ["A Bader charge is not an oxidation state: in a salt it's usually smaller, and in an alloy it also counts how the atoms share the space.", "Our own script averages the atoms' charges, and gives any maximum of the density on a bond between two like atoms of a non-metal or metalloid to those atoms.", "Electrons between the atoms, as in an electride, count as an atom's unless the density has a maximum there.", "The values leave out spin–orbit coupling."], "structure": {"cell": {"a": 6.532, "c": 4.084}, "sites": [["Sc", "4g", 0.1718, 0.6718, 0], ["Au", "2b", 0, 0, 0.5], ["Si", "4h", 0.3728, 0.8728, 0.5]], "relaxed_in": "r²SCAN", "starting_structure": "a calculated one from the Alexandria database"}, "values": {"mean_charges_e": {"Sc": 1.52, "Au": -1.39, "Si": -0.83}, "mean_basin_volumes_Å3": {"Sc": 11.3, "Au": 25.8, "Si": 19.4}}, "ground_state": {"method": "r²SCAN", "program": "our DFT code", "energy_above_hull_meV_per_atom": 11, "magnetic_order": "none"}, "run_times": {"this_property": ["Our DFT code, r²SCAN single point with Bader charges (10 atoms, 504 k-points): 26 s on 4 vCPUs (AMD EPYC)."]}}